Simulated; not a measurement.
{"material": "Zr₃Ir on GaN(10-10)", "family": "contacts to nitride semiconductors", "design": {"semiconductor": "GaN", "face": "(10-10)", "contact": "Zr3Ir"}, "name": "Zr₃Ir on GaN(10-10)", "semiconductor": "GaN", "semiconductor_face": "(10-10)", "contact": "Zr3Ir", "contact_structure": "relaxed from COD 2020030", "contact_space_group": "I-42m", "spin": "none, so any magnetic order is left out", "terminating_element": null, "segregated_element": null, "method": "Periodic cells of alternating semiconductor and contact, each with two interfaces and its own orientation of the contact, which takes the strain. The learned potential PET-MAD chose each cell's endings and arrangement. Our DFT code then relaxed all but the semiconductor's middle in r²SCAN (PAW, 480 eV). A barrier joins r²SCAN's Fermi level to the bulk's HSE06 band edges through the electrostatic potential in that middle, with spin–orbit coupling in the valence edge. It and the interface energy are means of the cell's two interfaces. The interface energy is against the bulk semiconductor and the strained contact, whose strain energy is the learned potential's, at the chemical potentials given, which are in the middle of any range that is left free, and against the pure element for any added atoms. That with no reservoir has each cell at the potentials that favour it least, of those that the two crystals allow. A relaxation has settled once its forces are under 0.12 eV/Å and the next step promises under 0.03 eV, or once they are under 0.35 eV/Å and two steps have gained under 0.03 eV.", "check_against_measurements": {"summary": "This method failed its comparison with measurements on such contacts. Against published electron barriers of 13 contacts on GaN and AlN, it was 1.16 eV off (root mean square), though studies of n-type and p-type layers differ by more than that among themselves. Within one study, the difference between two contacts was 1.00 eV off, which is worse than the 0.42 eV of predicting none. AlGaN₂, BN, most compounds and interface energies are unchecked. That comparison came before the search was made to favour stoichiometric faces, and a rerun of most of its cases was still worse than predicting none. The calculated gaps of GaN and AlN are 3.15 and 5.61 eV, against a measured 3.43 (Liu et al., MRS Proceedings) and 6.02 (Physical Review B 82, 075208, 2010). So these values are this method's, and aren't known to be a real contact's.", "properties": {}}, "notes": ["every interface is clean and at 0 K; the search lets the outer 3 to 4 Å of each crystal mix, which for a reactive metal can take up most or all of the contact, as that may be only 11 Å thick", "the search is short and can miss the lowest arrangement, and the barriers have no image lowering or band bending", "the k-mesh is shifted to leave out the zone's centre, so states at a band's very edge aren't sampled; a negative barrier means that the Fermi level lies in the band, and its size is rough", "VASP supplied the band edges' small steps from the k-mesh to the true extrema, and the spin–orbit shift", "in choosing the cells, any more or less N than a stoichiometric face has was priced at whichever end of the semiconductor's range of chemical potentials favours it least"], "caution": "Some of these results are doubtful; see the notes after them.", "electron_barrier_eV": 0.94, "hole_barrier_eV": 2.21, "hse06_band_gap_eV": 3.15, "interface_energy_J_per_m2": -0.43, "interface_energy_with_no_reservoir_J_per_m2": -0.13, "values_are": "means over the cells", "cells_without_a_result": 0, "barrier_standard_error_eV": 0.19, "barrier_standard_error_is": "from the 0.27 eV by which such a contact's cells usually scatter", "chemical_potentials_against_the_elements_eV": {"Ga": -0.65, "N": -0.65, "Zr": -0.39, "Ir": -1.16}, "cells": [{"contact_face": "(101)", "contact_strains_percent": [4.6, -3.5], "area_angstrom2": 66.2, "formula": "Ga71Ir12N73Zr40", "electron_barrier_eV": 0.93, "hole_barrier_eV": 2.22, "interface_energy_J_per_m2": -0.49, "rough_electron_barriers_at_the_semiconductors_upper_and_lower_faces_from_the_field_in_its_middle_eV": [1.02, 0.85], "k_mesh": [4, 4, 1], "largest_force_eV_per_angstrom": 0.113, "relaxation_settled": true, "thickest_mixed_layer_angstrom": 2.8, "contact_atoms": 52, "contact_atoms_over_3.6_angstrom_from_the_semiconductors": 28, "structure_from_the_learned_potential": {"lattice_angstrom": [[6.377, 5.194, 0.0], [-6.377, 5.194, 0.0], [-1.711, 2.85, 41.633]], "species": ["Zr", "Ir", "Ir", "Zr", "Zr", "Zr", "Ga", "Ir", "Zr", "Ga", "Zr", "Zr", "Zr", "Ga", "N", "N", "N", "Ga", "N", "Zr", "N", "Ga", "Ga", "Ga", "N", "N", "N", "Ga", "Ga", "Ga", "N", "N", "N", "Ga", "N", "Ga", "N", "Ga", "N", "Ga", "N", "Ga", "Ga", "N", "N", "N", "N", "N", "Ga", "Ga", "Ga", "Ga", "Ga", "N", "Ga", "N", "Ga", "N", "Ga", "N", "Ga", "N", "Ga", "N", "Ga", "N", "Ga", "N", "Ga", "N", "Ga", "N", "Ga", "N", "Ga", "N", "Ga", "N", "Ga", "N", "Ga", "N", "Ga", "N", "Ga", "N", "Ga", "N", "Ga", "N", "Ga", "N", "Ga", "N", "Ga", "N", "Ga", "N", "Ga", "N", "Ga", "N", "Ga", "N", "Ga", "N", "Ga", "N", "Ga", "N", "Ga", "N", "Ga", "N", "Ga", "N", "Ga", "Ga", "Ga", "Ga", "N", "N", "N", "N", "N", "N", "N", "Ga", "Ga", "Ga", "N", "Ga", "Ga", "Ga", "Ga", "N", "Ga", "N", "N", "N", "N", "N", "Ga", "Ga", "N", "Ga", "N", "Ga", "Ga", "N", "Ga", "N", "Ga", "N", "Zr", "Zr", "Zr", "Zr", "Zr", "N", "N", "Ir", "Zr", "Zr", "Zr", "Ir", "Ir", "Zr", "Zr", "Zr", "Ir", "Zr", "Zr", "Zr", "Zr", "Zr", "Zr", "Ir", "Zr", "Zr", "Zr", "Ir", "Ir", "Zr", "Zr", "Zr", "Ir", "Zr", "Zr", "Zr", "Zr", "Zr", "Zr", "Ir", "Zr", "Zr"], "cartesian_positions_angstrom": [[5.83, 5.207, -16.052], [-4.24, 5.949, -15.878], [2.107, 5.284, -15.773], [-1.437, 5.191, -15.852], [0.749, 3.009, -15.184], [-2.717, 2.275, -15.162], [1.467, 8.901, -14.376], [-0.997, 8.321, -14.338], [3.239, 4.672, -13.296], [-1.137, 3.578, -13.322], [-3.165, 5.855, -13.224], [0.261, 6.114, -13.241], [-0.178, 0.638, -13.04], [1.604, 2.761, -12.028], [1.843, 5.825, -11.978], [-1.426, 5.871, -11.942], [-4.802, 5.922, -11.912], [-1.628, 7.895, -11.912], [4.529, 5.78, -11.891], [3.203, 7.5, -11.692], [1.713, 8.379, -10.16], [-1.586, 5.133, -10.138], [1.592, 5.185, -10.121], [-4.76, 5.135, -10.119], [1.552, 3.241, -10.14], [-1.718, 3.177, -10.142], [-1.573, 8.423, -10.067], [4.771, 5.17, -10.049], [-0.068, 2.57, -9.267], [0.079, 7.761, -9.248], [0.003, 5.804, -9.225], [0.013, 0.608, -9.221], [-3.179, 5.814, -9.212], [-3.213, 7.76, -9.208], [3.174, 5.848, -9.178], [3.181, 7.816, -8.979], [-0.014, 3.217, -7.403], [-0.0, 5.177, -7.367], [0.018, 8.414, -7.394], [0.008, 10.373, -7.359], [3.181, 3.224, -7.38], [-3.184, 5.219, -7.336], [3.181, 5.175, -7.325], [-3.19, 3.264, -7.231], [4.788, 5.823, -6.445], [-1.582, 5.837, -6.447], [1.585, 5.825, -6.438], [-4.789, 5.836, -6.444], [-1.585, 7.79, -6.458], [1.581, 2.596, -6.452], [-1.566, 2.588, -6.403], [1.567, 7.782, -6.396], [1.592, 5.188, -4.588], [1.592, 3.234, -4.614], [-1.592, 5.2, -4.594], [-1.587, 3.243, -4.589], [4.785, 5.188, -4.591], [-1.594, 8.428, -4.618], [-4.783, 5.2, -4.592], [1.587, 8.438, -4.584], [0.0, 2.599, -3.682], [0.0, 0.642, -3.682], [-3.188, 2.599, -3.682], [3.188, 5.836, -3.682], [3.188, 2.599, -3.682], [-3.188, 5.836, -3.682], [0.0, 7.792, -3.682], [0.0, 5.836, -3.682], [3.188, 5.196, -1.841], [3.188, 3.239, -1.841], [0.0, 5.196, -1.841], [0.0, 3.239, -1.841], [0.0, 0.002, -1.841], [0.0, 8.433, -1.841], [-3.188, 5.196, -1.841], [-3.188, 3.239, -1.841], [1.594, 2.599, -0.92], [-4.783, 5.836, -0.92], [-1.594, 2.599, -0.92], [4.783, 5.836, -0.92], [-1.594, 7.792, -0.92], [-1.594, 5.836, -0.92], [1.594, 7.792, -0.92], [1.594, 5.836, -0.92], [4.783, 5.196, 0.92], [-1.594, 8.433, 0.92], [1.594, 5.196, 0.92], [1.594, 3.239, 0.92], [-4.783, 5.196, 0.92], [1.594, 8.433, 0.92], [-1.594, 5.196, 0.92], [-1.594, 3.239, 0.92], [3.188, 2.599, 1.841], [-3.188, 5.836, 1.841], [0.0, 2.599, 1.841], [0.0, 0.642, 1.841], [0.0, 7.792, 1.841], [0.0, 5.836, 1.841], [-3.188, 2.599, 1.841], [3.188, 5.836, 1.841], [0.0, 0.002, 3.682], [0.0, 8.433, 3.682], [3.188, 5.196, 3.682], [3.188, 3.239, 3.682], [-3.188, 5.196, 3.682], [-3.188, 3.239, 3.682], [0.0, 5.196, 3.682], [0.0, 3.239, 3.682], [-1.594, 7.795, 4.591], [-1.594, 5.839, 4.6], [1.594, 2.599, 4.59], [-4.782, 5.838, 4.596], [1.596, 7.793, 4.594], [1.595, 5.838, 4.602], [-1.595, 2.598, 4.591], [4.78, 5.836, 4.606], [-4.777, 5.195, 6.42], [-1.592, 5.196, 6.426], [1.598, 5.195, 6.429], [4.777, 5.199, 6.439], [-1.599, 3.241, 6.44], [1.59, 3.24, 6.441], [-1.595, 8.437, 6.442], [1.602, 8.434, 6.449], [0.01, 0.641, 7.342], [-3.186, 5.838, 7.347], [0.004, 5.844, 7.35], [-0.01, 2.596, 7.34], [-3.191, 7.796, 7.339], [0.002, 7.798, 7.34], [3.177, 5.832, 7.376], [3.197, 7.785, 7.36], [-0.002, 5.198, 9.16], [-3.186, 5.185, 9.164], [0.024, 10.395, 9.165], [-0.01, 3.256, 9.18], [3.178, 5.204, 9.217], [3.182, 3.253, 9.197], [-0.005, 8.439, 9.204], [-3.179, 3.238, 9.22], [4.795, 5.861, 10.007], [-4.751, 5.861, 10.085], [1.581, 2.61, 10.076], [-1.608, 7.8, 10.07], [-1.595, 5.812, 10.088], [1.59, 7.826, 10.117], [1.577, 5.866, 10.16], [-1.578, 2.687, 10.215], [5.17, 5.876, 11.872], [1.485, 3.273, 11.888], [1.144, 5.249, 11.945], [1.571, 8.496, 11.935], [-4.655, 5.437, 12.015], [-1.695, 7.857, 12.027], [-1.685, 5.742, 12.218], [-0.127, 8.73, 13.14], [3.048, 3.482, 13.236], [-0.106, 2.775, 13.243], [2.921, 7.715, 13.327], [2.319, 5.626, 13.652], [-1.707, 4.199, 13.985], [4.611, 5.594, 14.268], [0.346, 5.484, 14.694], [-3.324, 5.598, 14.907], [-1.328, 8.021, 15.79], [1.557, 2.78, 15.553], [1.574, 8.634, 15.642], [-1.924, 3.025, 15.846], [0.121, 0.594, 16.186], [3.088, 5.07, 16.343], [-1.513, 5.841, 17.226], [1.155, 6.85, 17.62], [0.2, 3.793, 17.8], [-3.592, 4.329, 18.153], [-3.599, 7.402, 18.085], [-0.874, 9.003, 18.539], [4.51, 6.893, 18.843], [-5.62, 5.892, 19.223], [2.482, 4.977, 19.868], [-0.829, 5.869, 19.999], [1.427, 8.037, 20.572], [-2.24, 3.655, 20.729], [-2.237, 8.125, 20.734], [0.498, 2.85, 20.848], [-3.664, 5.886, 21.419], [-0.52, 10.16, 21.554], [1.185, 5.899, 22.205], [3.863, 6.849, 22.575], [2.733, 3.761, 22.924], [-0.845, 4.363, 23.262], [-0.886, 7.422, 23.234], [-4.533, 3.724, 23.541], [0.685, 1.628, 23.898], [-2.961, 5.874, 24.268], [5.108, 4.961, 25.006], [1.858, 5.879, 25.136]]}, "structure_relaxed_in_r2scan": {"lattice_angstrom": [[6.377, 5.194, 0.0], [-6.377, 5.194, 0.0], [-1.556, 2.781, 41.624]], "species": ["Zr", "Ir", "Ir", "Zr", "Zr", "Zr", "Ga", "Ir", "Zr", "Ga", "Zr", "Zr", "Zr", "Ga", "N", "N", "N", "Ga", "N", "Zr", "N", "Ga", "Ga", "Ga", "N", "N", "N", "Ga", "Ga", "Ga", "N", "N", "N", "Ga", "N", "Ga", "N", "Ga", "N", "Ga", "N", "Ga", "Ga", "N", "N", "N", "N", "N", "Ga", "Ga", "Ga", "Ga", "Ga", "N", "Ga", "N", "Ga", "N", "Ga", "N", "Ga", "N", "Ga", "N", "Ga", "N", "Ga", "N", "Ga", "N", "Ga", "N", "Ga", "N", "Ga", "N", "Ga", "N", "Ga", "N", "Ga", "N", "Ga", "N", "Ga", "N", "Ga", "N", "Ga", "N", "Ga", "N", "Ga", "N", "Ga", "N", "Ga", "N", "Ga", "N", "Ga", "N", "Ga", "N", "Ga", "N", "Ga", "N", "Ga", "N", "Ga", "N", "Ga", "N", "Ga", "N", "Ga", "Ga", "Ga", "Ga", "N", "N", "N", "N", "N", "N", "N", "Ga", "Ga", "Ga", "N", "Ga", "Ga", "Ga", "Ga", "N", "Ga", "N", "N", "N", "N", "N", "Ga", "Ga", "N", "Ga", "N", "Ga", "Ga", "N", "Ga", "N", "Ga", "N", "Zr", "Zr", "Zr", "Zr", "Zr", "N", "N", "Ir", "Zr", "Zr", "Zr", "Ir", "Ir", "Zr", "Zr", "Zr", "Ir", "Zr", "Zr", "Zr", "Zr", "Zr", "Zr", "Ir", "Zr", "Zr", "Zr", "Ir", "Ir", "Zr", "Zr", "Zr", "Ir", "Zr", "Zr", "Zr", "Zr", "Zr", "Zr", "Ir", "Zr", "Zr"], "cartesian_positions_angstrom": [[5.727, 5.292, -16.074], [-4.245, 6.075, -15.893], [2.058, 5.347, -15.751], [-1.502, 5.232, -15.808], [0.702, 3.079, -15.158], [-2.801, 2.298, -15.084], [1.447, 9.066, -14.524], [-0.98, 8.395, -14.318], [3.278, 4.671, -13.32], [-1.199, 3.679, -13.279], [-3.181, 5.92, -13.278], [0.3, 6.144, -13.265], [-0.183, 0.703, -13.039], [1.66, 2.787, -12.032], [1.828, 5.87, -11.938], [-1.413, 5.808, -11.977], [-4.793, 5.932, -11.919], [-1.61, 7.876, -11.929], [4.533, 5.813, -11.866], [3.206, 7.48, -11.718], [1.715, 8.4, -10.136], [-1.586, 5.142, -10.148], [1.592, 5.206, -10.115], [-4.756, 5.148, -10.132], [1.557, 3.262, -10.13], [-1.716, 3.195, -10.127], [-1.572, 8.426, -10.079], [4.77, 5.175, -10.049], [-0.065, 2.587, -9.278], [0.078, 7.777, -9.258], [-0.0, 5.824, -9.215], [0.014, 0.624, -9.216], [-3.175, 5.832, -9.21], [-3.209, 7.777, -9.218], [3.179, 5.855, -9.15], [3.183, 7.83, -8.991], [-0.013, 3.225, -7.394], [-0.001, 5.184, -7.376], [0.016, 8.423, -7.386], [0.009, 10.381, -7.369], [3.183, 3.23, -7.372], [-3.182, 5.224, -7.35], [3.181, 5.181, -7.328], [-3.189, 3.272, -7.225], [4.79, 5.828, -6.438], [-1.582, 5.841, -6.442], [1.583, 5.831, -6.431], [-4.786, 5.841, -6.442], [-1.584, 7.794, -6.462], [1.581, 2.6, -6.458], [-1.567, 2.593, -6.409], [1.568, 7.788, -6.403], [1.591, 5.189, -4.594], [1.592, 3.235, -4.609], [-1.592, 5.2, -4.601], [-1.587, 3.243, -4.584], [4.785, 5.189, -4.596], [-1.594, 8.428, -4.612], [-4.783, 5.2, -4.6], [1.588, 8.438, -4.58], [0.0, 2.599, -3.682], [0.0, 0.642, -3.682], [-3.188, 2.599, -3.682], [3.188, 5.836, -3.682], [3.188, 2.599, -3.682], [-3.188, 5.836, -3.682], [0.0, 7.792, -3.682], [0.0, 5.836, -3.682], [3.188, 5.196, -1.841], [3.188, 3.239, -1.841], [0.0, 5.196, -1.841], [0.0, 3.239, -1.841], [0.0, 0.002, -1.841], [0.0, 8.433, -1.841], [-3.188, 5.196, -1.841], [-3.188, 3.239, -1.841], [1.594, 2.599, -0.92], [-4.783, 5.836, -0.92], [-1.594, 2.599, -0.92], [4.783, 5.836, -0.92], [-1.594, 7.792, -0.92], [-1.594, 5.836, -0.92], [1.594, 7.792, -0.92], [1.594, 5.836, -0.92], [4.783, 5.196, 0.92], [-1.594, 8.433, 0.92], [1.594, 5.196, 0.92], [1.594, 3.239, 0.92], [-4.783, 5.196, 0.92], [1.594, 8.433, 0.92], [-1.594, 5.196, 0.92], [-1.594, 3.239, 0.92], [3.188, 2.599, 1.841], [-3.188, 5.836, 1.841], [0.0, 2.599, 1.841], [0.0, 0.642, 1.841], [0.0, 7.792, 1.841], [0.0, 5.836, 1.841], [-3.188, 2.599, 1.841], [3.188, 5.836, 1.841], [0.0, 0.002, 3.682], [0.0, 8.433, 3.682], [3.188, 5.196, 3.682], [3.188, 3.239, 3.682], [-3.188, 5.196, 3.682], [-3.188, 3.239, 3.682], [0.0, 5.196, 3.682], [0.0, 3.239, 3.682], [-1.595, 7.793, 4.597], [-1.594, 5.837, 4.591], [1.593, 2.598, 4.598], [-4.782, 5.836, 4.591], [1.596, 7.791, 4.602], [1.596, 5.836, 4.597], [-1.596, 2.596, 4.598], [4.78, 5.834, 4.602], [-4.781, 5.193, 6.427], [-1.597, 5.194, 6.425], [1.6, 5.195, 6.436], [4.775, 5.196, 6.447], [-1.601, 3.238, 6.432], [1.586, 3.24, 6.433], [-1.598, 8.434, 6.435], [1.602, 8.431, 6.443], [0.005, 0.641, 7.338], [-3.187, 5.838, 7.337], [-0.0, 5.843, 7.33], [-0.015, 2.594, 7.356], [-3.198, 7.795, 7.345], [-0.0, 7.796, 7.345], [3.181, 5.831, 7.379], [3.199, 7.784, 7.374], [-0.015, 5.184, 9.151], [-3.191, 5.176, 9.17], [0.015, 10.406, 9.179], [-0.019, 3.244, 9.179], [3.177, 5.21, 9.244], [3.173, 3.259, 9.181], [-0.011, 8.447, 9.188], [-3.181, 3.232, 9.21], [4.799, 5.852, 10.061], [-4.752, 5.858, 10.078], [1.577, 2.609, 10.082], [-1.617, 7.79, 10.048], [-1.596, 5.818, 10.069], [1.586, 7.814, 10.099], [1.552, 5.863, 10.127], [-1.587, 2.692, 10.278], [5.196, 5.771, 11.939], [1.488, 3.295, 11.881], [1.034, 5.254, 11.905], [1.583, 8.453, 11.924], [-4.723, 5.402, 12.026], [-1.744, 7.855, 11.996], [-1.766, 5.725, 12.211], [-0.131, 8.558, 13.091], [3.04, 3.615, 13.208], [-0.098, 2.808, 13.247], [2.951, 7.67, 13.312], [2.185, 5.672, 13.547], [-1.731, 4.218, 13.97], [4.774, 5.649, 14.362], [0.307, 5.485, 14.666], [-3.35, 5.594, 14.898], [-1.308, 8.0, 15.786], [1.591, 2.791, 15.524], [1.541, 8.583, 15.613], [-1.934, 2.999, 15.852], [0.17, 0.616, 16.256], [3.148, 5.086, 16.256], [-1.525, 5.851, 17.216], [1.253, 6.843, 17.619], [0.247, 3.824, 17.781], [-3.497, 4.334, 18.208], [-3.571, 7.456, 18.123], [-0.781, 8.986, 18.539], [4.57, 6.895, 18.846], [-5.558, 5.888, 19.212], [2.466, 4.998, 19.942], [-0.758, 5.886, 20.002], [1.494, 8.037, 20.546], [-2.163, 3.672, 20.72], [-2.216, 8.127, 20.735], [0.556, 2.845, 20.876], [-3.581, 5.892, 21.466], [-0.428, 10.171, 21.506], [1.215, 5.924, 22.22], [3.891, 6.856, 22.614], [2.735, 3.792, 22.974], [-0.783, 4.361, 23.274], [-0.844, 7.505, 23.226], [-4.491, 3.734, 23.537], [0.782, 1.618, 23.939], [-2.844, 5.853, 24.277], [5.134, 4.939, 25.029], [1.999, 5.919, 25.193]]}}, {"contact_face": "(101)", "contact_strains_percent": [4.6, -3.5], "area_angstrom2": 66.2, "formula": "Ga64Ir12N65Zr40", "electron_barrier_eV": 0.94, "hole_barrier_eV": 2.21, "interface_energy_J_per_m2": -0.37, "rough_electron_barriers_at_the_semiconductors_upper_and_lower_faces_from_the_field_in_its_middle_eV": [0.82, 1.06], "k_mesh": [4, 4, 1], "largest_force_eV_per_angstrom": 0.108, "relaxation_settled": true, "thickest_mixed_layer_angstrom": 3.3, "contact_atoms": 52, "contact_atoms_over_3.6_angstrom_from_the_semiconductors": 27, "structure_from_the_learned_potential": {"lattice_angstrom": [[6.377, 5.194, 0.0], [-6.377, 5.194, 0.0], [-0.906, 2.631, 38.986]], "species": ["Zr", "Ir", "Ir", "Zr", "N", "Zr", "Zr", "Ir", "N", "Zr", "Zr", "Zr", "Ga", "Zr", "Zr", "N", "Ga", "N", "Ga", "Ga", "N", "Ga", "N", "Ga", "Ga", "N", "N", "N", "Ga", "N", "N", "Ga", "N", "N", "Ga", "Ga", "Ga", "Ga", "N", "Ga", "N", "Ga", "N", "Ga", "N", "Ga", "N", "Ga", "N", "Ga", "N", "Ga", "N", "Ga", "N", "Ga", "N", "Ga", "N", "Ga", "N", "Ga", "N", "Ga", "N", "Ga", "N", "Ga", "N", "Ga", "N", "Ga", "N", "Ga", "N", "Ga", "N", "Ga", "N", "Ga", "N", "Ga", "N", "Ga", "N", "Ga", "N", "Ga", "N", "Ga", "N", "Ga", "N", "Ga", "N", "Ga", "N", "Ga", "N", "Ga", "N", "Ga", "Ga", "Ga", "Ga", "N", "N", "N", "N", "N", "N", "N", "Ga", "Ga", "N", "Ga", "Ga", "Ga", "Ga", "Ga", "Ga", "N", "N", "N", "N", "Ga", "N", "N", "N", "N", "Ga", "Ga", "Ga", "Ga", "Ga", "N", "Ga", "N", "Zr", "Ga", "N", "Zr", "Zr", "Zr", "Zr", "N", "Ir", "Zr", "Zr", "Zr", "Ir", "Zr", "Ir", "Zr", "Zr", "Ir", "Zr", "Zr", "Zr", "Zr", "Zr", "Zr", "Ir", "Zr", "Zr", "Zr", "Ir", "Ir", "Zr", "Zr", "Zr", "Ir", "Zr", "Zr", "Zr", "Zr", "Zr", "Zr", "Ir", "Zr", "Zr"], "cartesian_positions_angstrom": [[-3.58, 5.507, -13.286], [-0.038, 9.922, -12.963], [0.155, 5.389, -12.895], [3.66, 5.485, -13.067], [0.654, 1.671, -12.846], [1.629, 8.008, -12.145], [-1.165, 3.024, -12.147], [3.414, 2.86, -11.68], [-3.244, 4.417, -11.468], [-4.952, 6.238, -10.799], [-1.587, 5.841, -10.637], [5.109, 4.361, -10.382], [3.682, 6.651, -10.561], [1.583, 4.809, -10.407], [-3.496, 3.67, -9.371], [3.38, 5.252, -9.266], [0.288, 7.615, -9.278], [0.045, 5.672, -9.221], [-0.276, 2.537, -9.259], [3.138, 2.556, -9.111], [-3.273, 5.752, -9.095], [-6.349, 5.259, -7.549], [0.035, 8.43, -7.44], [3.22, 5.155, -7.354], [-0.002, 5.155, -7.359], [-0.059, 3.211, -7.384], [3.178, 3.177, -7.292], [-3.189, 3.312, -7.304], [-3.18, 5.305, -7.168], [4.81, 5.818, -6.481], [1.612, 5.824, -6.471], [-1.544, 7.808, -6.439], [-4.844, 5.846, -6.418], [-1.536, 5.858, -6.402], [1.598, 7.788, -6.431], [-1.618, 2.579, -6.429], [1.536, 2.592, -6.425], [1.599, 5.2, -4.597], [1.585, 3.246, -4.606], [-1.583, 5.186, -4.563], [-1.594, 3.231, -4.602], [4.792, 5.201, -4.609], [-1.586, 8.439, -4.611], [-4.802, 5.188, -4.579], [1.588, 8.425, -4.607], [0.0, 2.599, -3.682], [0.0, 0.642, -3.682], [-3.188, 2.599, -3.682], [3.188, 5.836, -3.682], [3.188, 2.599, -3.682], [-3.188, 5.836, -3.682], [0.0, 7.792, -3.682], [0.0, 5.836, -3.682], [3.188, 5.196, -1.841], [3.188, 3.239, -1.841], [0.0, 5.196, -1.841], [0.0, 3.239, -1.841], [0.0, 0.002, -1.841], [0.0, 8.433, -1.841], [-3.188, 5.196, -1.841], [-3.188, 3.239, -1.841], [1.594, 2.599, -0.92], [-4.783, 5.836, -0.92], [-1.594, 2.599, -0.92], [4.783, 5.836, -0.92], [-1.594, 7.792, -0.92], [-1.594, 5.836, -0.92], [1.594, 7.792, -0.92], [1.594, 5.836, -0.92], [4.783, 5.196, 0.92], [-1.594, 8.433, 0.92], [1.594, 5.196, 0.92], [1.594, 3.239, 0.92], [-4.783, 5.196, 0.92], [1.594, 8.433, 0.92], [-1.594, 5.196, 0.92], [-1.594, 3.239, 0.92], [3.188, 2.599, 1.841], [-3.188, 5.836, 1.841], [0.0, 2.599, 1.841], [0.0, 0.642, 1.841], [0.0, 7.792, 1.841], [0.0, 5.836, 1.841], [-3.188, 2.599, 1.841], [3.188, 5.836, 1.841], [0.0, 0.002, 3.682], [0.0, 8.433, 3.682], [3.188, 5.196, 3.682], [3.188, 3.239, 3.682], [-3.188, 5.196, 3.682], [-3.188, 3.239, 3.682], [0.0, 5.196, 3.682], [0.0, 3.239, 3.682], [-1.59, 7.796, 4.592], [-1.593, 5.838, 4.597], [1.595, 2.603, 4.594], [-4.784, 5.84, 4.595], [1.593, 7.793, 4.596], [1.595, 5.835, 4.607], [-1.597, 2.599, 4.59], [4.781, 5.837, 4.603], [-4.785, 5.198, 6.416], [-1.588, 5.195, 6.42], [4.781, 5.198, 6.431], [1.6, 5.196, 6.436], [-1.583, 8.438, 6.441], [-1.608, 3.239, 6.442], [1.587, 8.437, 6.449], [1.596, 3.238, 6.451], [-3.185, 5.835, 7.328], [0.002, 0.641, 7.347], [0.004, 5.843, 7.352], [-0.015, 2.599, 7.334], [-3.167, 7.792, 7.34], [3.19, 5.84, 7.371], [3.174, 7.792, 7.357], [-0.001, 7.796, 7.372], [-3.196, 5.189, 9.134], [0.029, 10.363, 9.161], [-0.016, 5.231, 9.171], [3.213, 5.198, 9.197], [3.226, 3.257, 9.183], [-0.053, 3.268, 9.193], [-3.214, 3.228, 9.23], [-0.001, 8.413, 9.245], [1.589, 2.676, 9.962], [-4.764, 5.89, 10.044], [-1.631, 5.859, 10.066], [4.832, 5.808, 10.098], [1.603, 5.816, 10.141], [-1.616, 2.538, 10.12], [1.579, 7.81, 10.213], [-1.602, 7.879, 10.296], [-1.622, 4.993, 11.761], [5.059, 5.024, 11.896], [1.596, 3.022, 11.929], [1.456, 5.096, 11.958], [-1.798, 3.067, 11.99], [-4.624, 6.093, 12.137], [1.041, 8.743, 12.764], [-2.7, 6.158, 13.001], [3.28, 7.142, 13.321], [-0.15, 3.231, 13.382], [3.453, 3.25, 13.372], [-0.501, 6.491, 13.636], [-0.856, 8.499, 14.411], [1.659, 5.079, 14.597], [5.827, 5.436, 14.73], [-3.267, 5.252, 15.01], [1.009, 8.116, 15.644], [-1.906, 2.862, 15.589], [1.766, 2.823, 16.034], [-1.899, 7.358, 16.041], [-0.454, 5.047, 16.566], [2.929, 5.996, 16.687], [-5.291, 5.066, 17.175], [4.914, 4.087, 17.812], [-0.506, 1.959, 17.915], [-3.217, 3.552, 18.284], [-3.172, 6.559, 18.383], [0.474, 7.152, 18.68], [1.549, 4.047, 19.112], [-1.101, 5.012, 19.388], [3.579, 5.992, 19.976], [-5.923, 5.062, 20.161], [-1.774, 8.081, 20.763], [1.855, 8.01, 20.892], [1.875, 2.039, 20.917], [-0.854, 2.884, 21.016], [-3.105, 5.036, 21.641], [0.161, 5.982, 21.726], [4.841, 5.028, 22.384], [2.153, 4.084, 22.685], [3.293, 7.134, 23.035], [0.539, 8.709, 23.487], [0.501, 1.362, 23.438], [-2.175, 7.213, 23.798], [-1.063, 4.103, 24.038], [-3.743, 5.096, 24.446], [0.835, 5.961, 25.313], [4.254, 5.059, 25.289]]}, "structure_relaxed_in_r2scan": {"lattice_angstrom": [[6.377, 5.194, 0.0], [-6.377, 5.194, 0.0], [-0.98, 2.537, 38.962]], "species": ["Zr", "Ir", "Ir", "Zr", "N", "Zr", "Zr", "Ir", "N", "Zr", "Zr", "Zr", "Ga", "Zr", "Zr", "N", "Ga", "N", "Ga", "Ga", "N", "Ga", "N", "Ga", "Ga", "N", "N", "N", "Ga", "N", "N", "Ga", "N", "N", "Ga", "Ga", "Ga", "Ga", "N", "Ga", "N", "Ga", "N", "Ga", "N", "Ga", "N", "Ga", "N", "Ga", "N", "Ga", "N", "Ga", "N", "Ga", "N", "Ga", "N", "Ga", "N", "Ga", "N", "Ga", "N", "Ga", "N", "Ga", "N", "Ga", "N", "Ga", "N", "Ga", "N", "Ga", "N", "Ga", "N", "Ga", "N", "Ga", "N", "Ga", "N", "Ga", "N", "Ga", "N", "Ga", "N", "Ga", "N", "Ga", "N", "Ga", "N", "Ga", "N", "Ga", "N", "Ga", "Ga", "Ga", "Ga", "N", "N", "N", "N", "N", "N", "N", "Ga", "Ga", "N", "Ga", "Ga", "Ga", "Ga", "Ga", "Ga", "N", "N", "N", "N", "Ga", "N", "N", "N", "N", "Ga", "Ga", "Ga", "Ga", "Ga", "N", "Ga", "N", "Zr", "Ga", "N", "Zr", "Zr", "Zr", "Zr", "N", "Ir", "Zr", "Zr", "Zr", "Ir", "Zr", "Ir", "Zr", "Zr", "Ir", "Zr", "Zr", "Zr", "Zr", "Zr", "Zr", "Ir", "Zr", "Zr", "Zr", "Ir", "Ir", "Zr", "Zr", "Zr", "Ir", "Zr", "Zr", "Zr", "Zr", "Zr", "Zr", "Ir", "Zr", "Zr"], "cartesian_positions_angstrom": [[-3.64, 5.624, -13.227], [-0.122, 9.888, -13.088], [0.179, 5.58, -12.855], [3.62, 5.64, -13.031], [1.071, 1.817, -12.661], [1.645, 8.023, -12.194], [-0.703, 2.966, -12.12], [2.972, 2.82, -11.65], [-3.492, 4.481, -11.416], [-5.066, 5.983, -10.662], [-1.64, 5.848, -10.598], [4.898, 4.198, -10.642], [3.989, 6.748, -10.471], [1.617, 5.112, -10.418], [-3.525, 3.644, -9.361], [3.434, 5.294, -9.306], [0.179, 7.712, -9.257], [0.006, 5.722, -9.2], [-0.26, 2.705, -9.253], [3.13, 2.531, -9.118], [-3.291, 5.744, -9.045], [-6.342, 5.239, -7.599], [0.026, 8.419, -7.375], [3.236, 5.154, -7.39], [-0.005, 5.195, -7.346], [-0.052, 3.256, -7.366], [3.163, 3.188, -7.307], [-3.194, 3.315, -7.281], [-3.189, 5.295, -7.144], [4.811, 5.825, -6.491], [1.629, 5.827, -6.474], [-1.559, 7.818, -6.436], [-4.848, 5.852, -6.398], [-1.548, 5.87, -6.382], [1.593, 7.787, -6.429], [-1.617, 2.58, -6.44], [1.536, 2.594, -6.431], [1.603, 5.199, -4.612], [1.585, 3.247, -4.596], [-1.584, 5.184, -4.568], [-1.592, 3.23, -4.593], [4.794, 5.204, -4.63], [-1.592, 8.446, -4.595], [-4.806, 5.186, -4.587], [1.592, 8.425, -4.588], [0.0, 2.599, -3.682], [0.0, 0.642, -3.682], [-3.188, 2.599, -3.682], [3.188, 5.836, -3.682], [3.188, 2.599, -3.682], [-3.188, 5.836, -3.682], [0.0, 7.792, -3.682], [0.0, 5.836, -3.682], [3.188, 5.196, -1.841], [3.188, 3.239, -1.841], [0.0, 5.196, -1.841], [0.0, 3.239, -1.841], [0.0, 0.002, -1.841], [0.0, 8.433, -1.841], [-3.188, 5.196, -1.841], [-3.188, 3.239, -1.841], [1.594, 2.599, -0.92], [-4.783, 5.836, -0.92], [-1.594, 2.599, -0.92], [4.783, 5.836, -0.92], [-1.594, 7.792, -0.92], [-1.594, 5.836, -0.92], [1.594, 7.792, -0.92], [1.594, 5.836, -0.92], [4.783, 5.196, 0.92], [-1.594, 8.433, 0.92], [1.594, 5.196, 0.92], [1.594, 3.239, 0.92], [-4.783, 5.196, 0.92], [1.594, 8.433, 0.92], [-1.594, 5.196, 0.92], [-1.594, 3.239, 0.92], [3.188, 2.599, 1.841], [-3.188, 5.836, 1.841], [0.0, 2.599, 1.841], [0.0, 0.642, 1.841], [0.0, 7.792, 1.841], [0.0, 5.836, 1.841], [-3.188, 2.599, 1.841], [3.188, 5.836, 1.841], [0.0, 0.002, 3.682], [0.0, 8.433, 3.682], [3.188, 5.196, 3.682], [3.188, 3.239, 3.682], [-3.188, 5.196, 3.682], [-3.188, 3.239, 3.682], [0.0, 5.196, 3.682], [0.0, 3.239, 3.682], [-1.591, 7.794, 4.598], [-1.593, 5.838, 4.592], [1.595, 2.601, 4.6], [-4.783, 5.84, 4.589], [1.593, 7.791, 4.6], [1.596, 5.835, 4.601], [-1.597, 2.597, 4.596], [4.782, 5.836, 4.599], [-4.784, 5.196, 6.419], [-1.589, 5.194, 6.423], [4.784, 5.196, 6.436], [1.604, 5.195, 6.44], [-1.582, 8.436, 6.438], [-1.604, 3.239, 6.436], [1.589, 8.435, 6.44], [1.599, 3.238, 6.447], [-3.187, 5.838, 7.321], [0.005, 0.642, 7.342], [0.005, 5.844, 7.338], [-0.012, 2.598, 7.341], [-3.164, 7.793, 7.352], [3.194, 5.838, 7.365], [3.174, 7.79, 7.362], [0.003, 7.796, 7.379], [-3.198, 5.186, 9.143], [0.034, 10.364, 9.173], [-0.006, 5.23, 9.168], [3.219, 5.198, 9.212], [3.229, 3.256, 9.186], [-0.042, 3.268, 9.183], [-3.209, 3.23, 9.204], [0.014, 8.416, 9.23], [1.594, 2.661, 9.976], [-4.761, 5.887, 10.05], [-1.624, 5.856, 10.048], [4.838, 5.82, 10.097], [1.604, 5.807, 10.124], [-1.618, 2.553, 10.11], [1.595, 7.819, 10.247], [-1.581, 7.864, 10.288], [-1.613, 5.018, 11.76], [5.08, 5.085, 11.928], [1.576, 2.998, 11.924], [1.452, 5.116, 11.945], [-1.823, 3.101, 11.964], [-4.65, 6.061, 12.167], [0.909, 8.694, 12.669], [-2.722, 6.154, 13.027], [3.222, 7.198, 13.3], [-0.162, 3.205, 13.348], [3.462, 3.251, 13.382], [-0.511, 6.468, 13.695], [-0.938, 8.501, 14.456], [1.694, 5.101, 14.526], [5.72, 5.5, 14.732], [-3.224, 5.297, 15.034], [0.993, 8.217, 15.597], [-1.864, 2.845, 15.551], [1.746, 2.869, 16.012], [-1.86, 7.383, 16.047], [-0.45, 5.009, 16.573], [2.87, 6.058, 16.628], [-5.231, 5.058, 17.226], [4.849, 4.119, 17.844], [-0.552, 1.925, 17.882], [-3.2, 3.499, 18.339], [-3.23, 6.578, 18.349], [0.431, 7.183, 18.608], [1.466, 4.03, 19.059], [-1.173, 5.026, 19.386], [3.532, 5.964, 20.034], [-5.964, 5.037, 20.12], [-1.799, 8.029, 20.746], [1.835, 8.024, 20.846], [1.81, 2.019, 20.879], [-0.921, 2.879, 21.014], [-3.132, 5.031, 21.631], [0.12, 5.948, 21.679], [4.81, 5.011, 22.357], [2.209, 4.042, 22.67], [3.268, 7.137, 23.073], [0.478, 8.706, 23.379], [0.484, 1.375, 23.393], [-2.177, 7.105, 23.82], [-1.095, 4.026, 24.074], [-3.872, 5.092, 24.424], [0.799, 6.097, 24.989], [4.094, 5.024, 25.31]]}}], "notes_on_the_results": {"notes": ["in cell 1 one or more of the contact's atoms have at least four N neighbours, as in their nitride, which the mixed layer's thickness can miss; the barrier is that of this reacted interface", "in all of its cells the two crystals have mixed, so the interface isn't abrupt: the barrier there is that of the mixed layer found, and not of the contact's own crystal and face, and the interface energy includes the heat of that reaction, as far as this thin cell and short search let it go", "the search could add or remove atoms at the chemical potentials given, as if from a reservoir, and the interface energy includes what that gained; had the two crystals been their only source, with pure elements left over, the same cells would give −0.13 J/m², or less if those elements reacted in turn"]}, "run_times": ["structure search with the learned potential PET-MAD, 2 runs (181 to 196 atoms): 782 to 939 s each on 16 vCPUs (AMD EPYC).", "r²SCAN relaxation in our DFT code, 2 runs (181 to 196 atoms): 468 to 514 s each on 16 vCPUs (AMD EPYC).", "r²SCAN single point in our DFT code (196 atoms): 1,366 s on 60 vCPUs (Intel Xeon).", "r²SCAN single point in our DFT code (181 atoms): 357 s on 16 vCPUs (Intel Xeon)."]}